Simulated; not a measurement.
{"formula": "NbFeSb", "space_group": "F-43m", "property": "point defect", "of": {"defect": "Te on Sb's site"}, "method": {"name": "DD-RSH-CAM supercell at one k-point, with the atoms held where r²SCAN left them after a search in PBEsol, and corrected for its size", "program": "VASP 6.6.1, with our DFT code for the band gap and the permittivities, and pydefect 0.10.1 for the correction", "known_error": "Seventeen donors' levels were 0.19 eV from measured ones on average, but the six deeper than 0.1 eV were 0.4 off and the worst 1.7."}, "notes": ["Charges from +1 to −1 were calculated, in a supercell of 48 atoms whose images lie 10.3 Å apart. There, at one mean-value k-point, away from Γ, VASP relaxed ten defect structures with PBEsol, and then, with r²SCAN, the best at each charge that the defect held. A relaxation stops, often at its first step in the second functional, once it is predicted to gain under 4 meV more in the first or 8 meV in the second, and that gain is counted. One that runs out of steps may have up to 50 meV left. The size correction (after Kumagai and Oba) uses a static permittivity of 41."], "caution": "Some of these results are doubtful; see the notes after them.", "structure": {"cell": {"a": 5.925}, "sites": [["Nb", "4a", 0, 0, 0], ["Fe", "4c", 0.25, 0.25, 0.25], ["Sb", "4b", 0.5, 0.5, 0.5]], "relaxed_in": "r²SCAN", "starting_structure": "a calculated one from the Materials Project"}, "values": {"host_band_gap_eV": 1.14, "stable_charges": null, "transition_levels": null}, "ground_state": {"method": "r²SCAN", "program": "our DFT code", "energy_above_hull_meV_per_atom": 0, "magnetic_order": "none"}, "notes_on_the_results": {"notes": ["VASP then ran DD-RSH-CAM on two of the defect's structures and on the perfect cell, with the atoms held. Those are the states that were stable in r²SCAN or might become so, and the hybrid hasn't tested any other charge. The valence-band top is the perfect cell's highest level, moved by r²SCAN's step from its k-point to the true top, and the gap of 1.1 eV is DD-RSH-CAM's by our DFT code. These values leave out spin–orbit coupling, which hardly changes the ground state's gap. DD-RSH-CAM's share of exact exchange falls from 100% at short range to 4% at long range, which is the inverse of the crystal's electronic permittivity, and is half way between at 0.3 Å. Where a band edge is made of d levels whose shell isn't full, DD-RSH-CAM's gap can be far too wide: by 1 to 3 eV in the monoxides from MnO to NiO (Liu et al., 2020, J. Phys.: Condens. Matter 32, 015502). In our tests it is 0.7 eV too wide in TiO₂, whose shell is empty, and in LiCoO₂, whose cobalt has no moment, it is 6.5 eV where HSE06 gives 4.2.", "The defect seems to be neutral at every Fermi level, with no level found in the gap. No positive state was found to be stable in the gap. No negative state was found to be stable in the gap.", "Counting from the valence-band top, the study from r²SCAN's energies, in HSE06's gap of 1.3 eV, has (+1/0) shallow, under 0.01 eV from the conduction-band bottom by a hydrogen-like model.", "At a charge of 0, with one unpaired electron, it has 4 Fe at 2.53 Å and 6 Nb at 2.98 Å, where Sb had 4 Fe at 2.57 Å and 6 Nb at 2.96 Å.", "At a charge of 0 a carrier has a wide orbital, which in so small a cell gains up to 0.10 eV too much by exchange with itself, so it may be bound that much less.", "At a charge of 0 the host's own atoms have taken moments in the hybrid, which the runs without spin lack. That can make it far too stable, so these levels and energies can't be trusted. At a charge of −1 the extra electrons spread widely from each of the search's usual starting structures that settled in PBEsol, whose conduction band lies too low. So four distorted starting structures were relaxed again at a k-point where that band lies 0.50 eV higher. None gave a settled structure with those electrons localised in the gap. A DX centre isn't ruled out.", "In our runs such a defect very seldom keeps an odd electron at every Fermi level, so another stable charge and its level may well have been missed. Only the nearest neighbours are listed, so longer bonds may be left out.", "The remaining notes are on the crystal's structure and ground state.", "Without spin–orbit coupling, a narrow gap in r²SCAN of a compound of Sb, Te, Hg or Tl can be too wide as well as too narrow."]}, "run_times": {"this_property": ["Our DFT code, r²SCAN DFPT permittivity and Born charges with their ground state (3 atoms, 432 k-points, further k-points of its own for the field's response): 9 s on 4 vCPUs (AMD EPYC).", "Our DFT code, RPA@r²SCAN dielectric matrix at one q-point with its ground state (3 atoms, 2×2×2 k-mesh, 467 empty bands, 150 eV screening cutoff): 3 s on 4 vCPUs (AMD EPYC).", "Our DFT code, DD-RSH-CAM single point (3 atoms, 7×7×7 k-mesh): 17 s on 16 vCPUs (AMD EPYC).", "Our DFT code, DD-RSH-CAM's screened stand-in single point with band energies (3 atoms, 7×7×7 k-mesh, bands at 4 k-points): 39 s on 16 vCPUs (AMD EPYC).", "Our DFT code, r²SCAN single point (3 atoms, 6×6×6 k-mesh): 4 s on 4 vCPUs (AMD EPYC).", "Our DFT code, HSE06 single point with band energies (3 atoms, 7×7×7 k-mesh, bands at 4 k-points): 35 s on 16 vCPUs (AMD EPYC).", "Our DFT code, r²SCAN single point with band energies (3 atoms, 7×7×7 k-mesh, bands at 4 k-points): 4 s on 4 vCPUs (AMD EPYC).", "Our DFT code, r²SCAN DFPT Γ-point phonons, permittivity and Born charges with their ground state (3 atoms, 432 k-points, further k-points of its own for the field's response): 15 s on 4 vCPUs (AMD EPYC).", "pydefect, finite-size charge corrections, 10 runs: 2 s each on 4 vCPUs, summing to 20 s.", "Its runs, timed or not, include those on the perfect crystal, and the semilocal search for the defect's structures."]}}